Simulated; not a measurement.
{"property": "charge levels of a point defect", "host": "silicon", "formula": "Si", "space_group": "Fd-3m", "defect": "As on a site of Si", "symbol": "As_Si", "method": "The defects' values and the gaps are calculated by DFT, and not measured. The main ones are the hybrid HSE06's, with r²SCAN's beside them where those were obtained. The program is the DFT code, a plane-wave PAW code, at 420 eV, with one mean-value k-point in each supercell. In every functional the cell is held at r²SCAN's lattice, and the host's sites and the distances between them are r²SCAN's. At each charge r²SCAN relaxed many starts in the small cell (sites, bonds made or broken, spins and random moves), and the best of those in the main cell. HSE06 then relaxed the best few at the charges that might be stable, with further starts where a carrier might settle on one atom. In the main cell the lowest states' energies add r²SCAN's change from that k-point to a 2×2×2 mesh. Charged cells have Kumagai and Oba's correction (Phys. Rev. B 89, 195205), by our own code, with the static permittivity. Band edges are the perfect crystal's in the same functional, a hybrid's from a coarse mesh plus r²SCAN's change to a fine one, and they aren't shifted to the measured gap. As a check of the size, r²SCAN's lowest structures were relaxed again in the large cell. There is no spin–orbit coupling, dispersion term or vibrational energy. Each run's spin is collinear and fixed. Open shells with no net spin were tried only on dangling bonds in a covalent crystal, or where some moments had turned over by themselves. Holes on separate anions were mostly tried only with parallel spins, so their net spin is undecided.", "known_error": "Against 60 measured levels of pairs, most of them in Si and none a deep one in an oxide, this method's HSE06 missed by 0.09 eV on average and by at most 0.42, so close levels or spins may be in the wrong order, and 14 of the 60 came out metastable or at or beyond a band's edge. Against 18 measured binding energies HSE06 missed by 0.21 eV on average and by at most 0.74, nearly always binding too strongly. Other functionals' values weren't checked against measurements. Levels in wide-gap oxides and nitrides are probably less sure, since they move with the share of exact exchange. The large cell moved about 95% of r²SCAN's levels and bindings by 0.09 eV or less, though it tends to move a layered host's further. Searching 61 defects again, with three times the random moves, found a lower state in HSE06 for 5 of them, by 0.2 to 0.5 eV, and at 7 of 183 stable charges.", "definitions": "Each charge has the lowest sites, shape and spin that were found for it, so a level may join states on unlike sites. Levels are thermodynamic. Stable charges, structures and unlabelled values are HSE06's. A level at or just beyond an edge is of a localised state, and may lie inside the real gap, above all where HSE06's is too narrow. Another functional's values are for the same charges, from its own valence band, and may lie outside its own gap. They're left out where no such state was obtained in it, or its lowest isn't counted. A state isn't counted if a carrier has over 30% of its weight spread on the far half of the atoms, so shallow, hydrogen-like levels are missing, and such a donor or acceptor shows as charged across the gap. Nor is one in which the host breaks down at an extreme charge, by joining its anions with more holes than the parts bring or by further atoms leaving their sites, though most that have a milder charge's shape do count, as do most pairs with v_O at +2. Such states weren't searched in full. A state's energy is its cell's less the perfect cell's, with its electrons exchanged at the valence band's top and no reservoir for its atoms. Its nearest atoms are in Å from its middle. An atom's moment is the spin in its share of the cell, which can be a neighbour's dangling bond's. A small v is a vacancy.", "notes_with_values_in_HSE06_unless_they_name_another_method": [], "band_gap_eV": {"HSE06": 1.14, "r2SCAN": 0.77}, "stable_charges_in_HSE06": [1], "charge_transition_levels": [], "states": [{"method": "HSE06, with r²SCAN's change to the finer mesh in its energy", "charge": 1, "stable_for_fermi_levels_eV": [0.0, 1.14], "net_spin_μB": 0, "structure": "One As lies on a 4-fold site of Si, with 4 Si at 2.42 Å.", "energy_eV": {"HSE06": -4221.441}, "of_which_Kumagai_Oba_correction_eV": 0.129, "nearest_atoms": ["As 0.00 0.00 0.00", "Si 1.40 1.40 1.40", "Si 1.40 -1.40 -1.40", "Si -1.40 1.40 -1.40", "Si -1.40 -1.40 1.40"]}], "search": {"charges_tried": [-3, -2, -1, 0, 1, 2, 3], "r2SCAN_relaxations_in_the_small_cell": 231, "r2SCAN_relaxations_in_the_main_cell": 7, "HSE06_relaxations": 3}, "host_crystal": {"lattice": "relaxed in r²SCAN", "primitive_cell_Å": ["0.0000 2.7221 -2.7221", "-2.7221 -2.7221 0.0000", "0.0000 2.7221 2.7221"], "atoms_Å": ["Si -2.0415 0.6805 -2.0416", "Si -0.6805 2.0416 2.0416"], "static_permittivity_in_r2SCAN_xx_yy_zz": [11.7, 11.7, 11.7], "supercells": {"small": {"atoms": 64, "nearest_image_Å": 10.9}, "main": {"atoms": 216, "nearest_image_Å": 16.3, "matrix": [[-3, -6, -3], [-3, 0, 3], [-3, 0, -3]], "k_point": [0.23, -0.23, -0.25]}, "large": {"atoms": 512, "nearest_image_Å": 21.8}}}, "run_times": ["search of many r²SCAN relaxations, four at a time, in the small cell, 7 runs (64 atoms): 214 to 764 s each on 16 vCPUs (AMD EPYC).", "r²SCAN relaxation, in the main cell, 8 runs: 70 to 220 s each on 8 vCPUs (AMD EPYC).", "HSE06 band edges, in the primitive cell (2 atoms): 7 s on 32 vCPUs (AMD EPYC).", "r²SCAN band edges, in the primitive cell, 2 runs (2 atoms): 6 to 14 s each on 32 vCPUs (AMD EPYC).", "HSE06 relaxation, in the main cell, 4 runs: 7 to 16 s each on one H100.", "r²SCAN single point, in the main cell on 2×2×2 k-points, 7 runs: 87 to 274 s each on 16 vCPUs (AMD EPYC).", "r²SCAN single point, in the main cell, 3 runs: 88 to 181 s each on 8 vCPUs (AMD EPYC).", "r²SCAN relaxation, in the large cell: 113 s on 32 vCPUs (AMD EPYC).", "r²SCAN relaxation, in the large cell, 3 runs: 9 to 15 s each on one H100."]}